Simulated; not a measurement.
{"series": "Loss of SiMe3 from M(SiMe3)(NMe2)3 as a radical, in the gas", "what_changes": "the central atom, M", "about": "These values are gathered from the members' own records, and the series may have further members that aren't given here. A pair of members is compared in the methods that have both. The methods disagree on it if two put it in opposite orders, each by more than any stated margin, and it's otherwise too close to tell if one is within that margin. Signs are counted likewise. A percentage is null where the mean size is within the margin. Agreement between methods doesn't show that they're right.", "quantities": [{"quantity": "the reaction's enthalpy at 298 K, in kJ/mol", "methods_and_checks": [{"for": ["Ti(SiMe3)(NMe2)3", "Zr(SiMe3)(NMe2)3", "Hf(SiMe3)(NMe2)3"], "about": "Single points, in Gaussian bases, on PBE0-D3(BJ) structures, with shared vibrational and spin–orbit terms. CCSD(T) is in a triple-zeta basis, with MP2's correction to quadruple zeta. A member may never have been made. The check that follows covers only the members that are marked as within it. On 30 measured transition metals' bond enthalpies (nearly all to F, Cl or methyl, and none of them to Zr or Hf), ωB97M-V is off by a mean of 18 kJ/mol (4.8%), and passes the marks that were set beforehand."}, {"for": ["Si(SiMe3)(NMe2)3"], "about": "Single points, in Gaussian bases, on PBE0-D3(BJ) structures, with shared vibrational and spin–orbit terms. CCSD(T) is in a triple-zeta basis, with MP2's correction to quadruple zeta. A member may never have been made. The check that follows covers only the members that are marked as within it. On 36 measured main-group bond enthalpies (nearly all to H, halogens or alkyls, and none of them to Ga or In), ωB97M-V is off by a mean of 10 kJ/mol (3.1%), and passes the marks that were set beforehand."}], "members": [{"member": "Ti(SiMe3)(NMe2)3", "ωB97M-V": 225.5, "PBE0-D3(BJ)": 221.5, "r²SCAN-D4": 223.9, "ωB97M(2)": 242.5, "CCSD(T)": 248.6}, {"member": "Zr(SiMe3)(NMe2)3", "ωB97M-V": 270.6, "PBE0-D3(BJ)": 255.0, "r²SCAN-D4": 241.4, "ωB97M(2)": 267.5, "CCSD(T)": 269.1}, {"member": "Hf(SiMe3)(NMe2)3", "ωB97M-V": 293.5, "PBE0-D3(BJ)": 275.3, "r²SCAN-D4": 260.5, "ωB97M(2)": 290.7, "CCSD(T)": 288.5}, {"member": "Si(SiMe3)(NMe2)3", "note": "It's within the check.", "ωB97M-V": 338.8, "PBE0-D3(BJ)": 315.5, "r²SCAN-D4": 296.8, "ωB97M(2)": 331.1, "CCSD(T)": 329.7}], "agreement": {"margin": 4.0, "all methods": {"on_each_member's_sign": {"agree": 4, "disagree": 0}, "on_each_pair's_order": {"agree": 6, "disagree": 0}}, "PBE0-D3(BJ) against ωB97M-V": {"on_each_member's_sign": {"agree": 4, "disagree": 0}, "on_each_pair's_order": {"agree": 6, "disagree": 0}, "mean_difference": -15.3, "mean_absolute_difference_as_percent_of_the_mean_size": 5.4, "mean_absolute_difference_in_changes_between_members_as_percent_of_their_mean_size": 16.7}, "r²SCAN-D4 against ωB97M-V": {"on_each_member's_sign": {"agree": 4, "disagree": 0}, "on_each_pair's_order": {"agree": 6, "disagree": 0}, "mean_difference": -26.5, "mean_absolute_difference_as_percent_of_the_mean_size": 9.4, "mean_absolute_difference_in_changes_between_members_as_percent_of_their_mean_size": 34.5}, "ωB97M(2) against ωB97M-V": {"on_each_member's_sign": {"agree": 4, "disagree": 0}, "on_each_pair's_order": {"agree": 6, "disagree": 0}, "mean_difference": 0.85, "mean_absolute_difference_as_percent_of_the_mean_size": 2.7, "mean_absolute_difference_in_changes_between_members_as_percent_of_their_mean_size": 20.5}, "CCSD(T) against ωB97M-V": {"on_each_member's_sign": {"agree": 4, "disagree": 0}, "on_each_pair's_order": {"agree": 6, "disagree": 0}, "mean_difference": 1.87, "mean_absolute_difference_as_percent_of_the_mean_size": 3.4, "mean_absolute_difference_in_changes_between_members_as_percent_of_their_mean_size": 27.6}}}, {"quantity": "the length of the bond that breaks, in Å", "methods_and_checks": ["Relaxed in PBE0-D3(BJ), in the DFT code. On 33 measured gas-phase bond lengths, PBE0-D3(BJ) is off by a mean of 0.009 Å (0.5%), and passes the marks that were set beforehand."], "members": [{"member": "Ti(SiMe3)(NMe2)3", "PBE0-D3(BJ)": 2.604}, {"member": "Zr(SiMe3)(NMe2)3", "PBE0-D3(BJ)": 2.772}, {"member": "Hf(SiMe3)(NMe2)3", "PBE0-D3(BJ)": 2.746}, {"member": "Si(SiMe3)(NMe2)3", "PBE0-D3(BJ)": 2.36}]}]}